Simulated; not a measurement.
{"formula": "GdSF", "space_group": "P4/nmm", "property": "effective masses", "method": {"name": "r²SCAN without spin–orbit coupling or phonons, as the bare bands' conductivity masses, averaged over each edge's carriers at 300 K", "program": "The DFT code and BoltzTraP2 26.3.1", "known_error": "We have no test on magnets, whose masses depend strongly on the functional."}, "notes": ["A carrier's mass is the harmonic mean over directions.", "The distance to the next band is the least at one k-point, among the states within 0.1 eV of the edge.", "Spin–orbit coupling on its heavy atoms can change the masses markedly.", "The moments are held in their order, which a real crystal may have lost at 300 K. Another order, even of nearly the same energy, can halve or double a heavy mass.", "The remaining notes are on the crystal's structure and ground state.", "The gap in r²SCAN is typically 20 to 30% too narrow, by our tests.", "r²SCAN can choose the wrong magnetic order, or give one to a crystal that really has none."], "values": {"electron_mass_mₑ": 0.46, "electron_masses_by_direction_mₑ": {"in the ab plane": 0.36, "along c": 1.1}, "electron_density_of_states_mass_mₑ": 0.51, "effective_density_of_conduction_states_at_300_K_per_cm3": 9.1e+18, "distance_to_the_next_conduction_band_of_its_spin_eV": 0.85, "hole_mass_mₑ": 0.74, "hole_masses_by_direction_mₑ": {"in the ab plane": 0.52, "along c": 6.3}, "hole_density_of_states_mass_mₑ": 1.9, "effective_density_of_valence_states_at_300_K_per_cm3": 6.7e+19, "distance_to_the_next_valence_band_of_its_spin_eV": 0.0}, "structure": {"origin_choice": 2, "cell": {"a": 3.836, "c": 6.859}, "sites": [["Gd", "2c", 0.25, 0.25, 0.2287], ["S", "2c", 0.25, 0.25, 0.6465], ["F", "2a", 0.75, 0.25, 0]], "relaxed_in": "r²SCAN", "starting_structure": "a measured one from the Crystallography Open Database"}, "ground_state": {"method": "r²SCAN", "program": "dft", "energy_above_hull_meV_per_atom": 0, "magnetic_order": "antiferromagnetic"}, "notes_on_the_results": {"notes": ["Two bands of one spin meet at the valence top.", "The magnetic cell is twice as large as the crystal's primitive cell. That folds the bands, so the next band can be the same one, brought from another wavevector."]}, "run_times": {"this_property": ["r²SCAN single point with band energies, 6 runs (12 atoms, 250 k-points, spin-polarised): from 9 s (bands at 1 k-point) to 28 s (bands at 320 k-points) on 16 vCPUs (AMD EPYC), summing to 2.2 min.", "BoltzTraP2, band interpolation and Boltzmann transport (12 atoms, 10 bands, 596 irreducible k-points): 10 s on 4 vCPUs (AMD EPYC).", "Together these used 37 vCPU-minutes."]}}